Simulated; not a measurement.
{"formula": "V2CAs", "space_group": "P6_3/mmc", "property": "relaxed structure and ground state", "method": {"name": "PBE", "program": "dft", "in_general": "The crystal is relaxed with density functional theory in a plane-wave PAW code, using PBE, a GGA functional, with spin. DFT starts from a learned potential's guess (PET-MAD or PET-OMat) where that lies near the starting structure, and from the starting structure too where the guess goes far. A few collinear magnetic orders are tried wherever a moment survives, and the relaxation keeps the starting symmetry unless such an order lowers it. All this is at 0 K, for perfectly ordered crystals, without zero-point energy, spin–orbit coupling, a Hubbard U or long-range dispersion forces."}, "values": {"volume_Å3_per_atom": 11.92, "density_g_per_cm3": 6.58, "formation_energy_eV_per_atom": -0.545, "band_gap_eV": 0.0, "magnetic_order": "none"}, "structure": {"cell": {"a": 3.107, "c": 11.404}, "sites": [["V", "4f", "1/3", "2/3", 0.5908], ["C", "2a", 0, 0, 0], ["As", "2c", "1/3", "2/3", 0.25]], "relaxed_in": "PBE", "starting_structure": "a calculated one from the Materials Project", "before_relaxation": {"space_group": "P6_3/mmc", "cell": {"a": 3.114, "c": 11.252}, "sites": [["V", "4f", "1/3", "2/3", 0.5919], ["C", "2a", 0, 0, 0], ["As", "2c", "1/3", "2/3", 0.25]]}}, "notes_on_the_results": {"notes": ["Relaxed V₂CAs: space group P6_3/mmc, 8 atoms in the primitive cell, 11.92 Å³ per atom, 6.58 g/cm³", "Neighbours: V has 3 C at 2.07 Å, 3 As at 2.55 Å and 9 V (3 at 2.74 and 6 at 3.11 Å) [VC₃As₃ octahedron, angles 75 to 97°]. C has 6 V at 2.07 Å. As has 6 V at 2.55 Å.", "Formation energy: −0.545 eV per atom, from bcc V (space group Im-3m), graphite (space group P6_3/mmc) and grey As (space group R-3m).", "Magnetism: no moments. No lower state came from starting with parallel or opposed spins.", "Band gap (PBE): none, so it is a metal. The density of states at the Fermi level, averaged over about 0.1 eV, is 0.70 per eV per atom."]}, "run_times": {"this_calculation": ["PBE single point, 12 runs: from 4 s (8 atoms, 363 k-points, light settings) to 18 s (16 atoms, 216 k-points, spin-polarised, light settings) on 4 vCPUs (AMD EPYC), summing to 1.8 min.", "PBE relaxation (8 atoms, 576 k-points, 6 steps): 12 s on 4 vCPUs (AMD EPYC).", "PBE single point with band energies (8 atoms, 676 k-points, bands at 204 k-points): 9 s on 4 vCPUs (AMD EPYC).", "Together these used 8.5 vCPU-minutes."]}}